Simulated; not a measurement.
{"formula": "La2CCl", "space_group": "R-3m", "property": "Bader charges", "method": {"name": "r²SCAN, with Bader's analysis of the density", "program": "our DFT code", "known_error": "In our tests on over 100 crystals, our DFT code's and VASP's mean charges of an element differed by 0.01 e in the median, and by about 0.3 e at most, in perchlorates, where our DFT code's match a calculation with all the electrons."}, "notes": ["A Bader charge is not an oxidation state: in a salt it's usually smaller, and in an alloy it also counts how the atoms share the space.", "Our own script averages the atoms' charges, and gives any maximum of the density on a bond between two like atoms of a non-metal or metalloid to those atoms.", "Electrons between the atoms, as in an electride, count as an atom's unless the density has a maximum there."], "values": {"mean_charges_e": {"La": 1.49, "C": -2.09, "Cl": -0.88}, "mean_basin_volumes_Å3": {"La": 23.4, "C": 19.8, "Cl": 28.1}}, "structure": {"cell": {"a": 3.865, "c": 21.957}, "sites": [["La", "6c", 0, 0, 0.2686], ["C", "3a", 0, 0, 0], ["Cl", "3b", 0, 0, 0.5]], "relaxed_in": "r²SCAN", "starting_structure": "a measured one from the Crystallography Open Database"}, "ground_state": {"method": "r²SCAN", "program": "our DFT code", "energy_above_hull_meV_per_atom": 0, "magnetic_order": "none"}, "run_times": {"this_property": ["Our DFT code, r²SCAN single point with Bader charges (4 atoms, 2,704 k-points): 22 s on 4 vCPUs (AMD EPYC)."]}}